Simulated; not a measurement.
{"formula": "VCu4Au5", "space_group": "P4/mmm", "property": "electric field gradients and quadrupole couplings", "method": {"name": "r²SCAN", "program": "dft", "known_error": "These runs use the DFT code's usual PAW data, as the ground state did."}, "notes": ["The gradients are for atoms at rest. Vzz is the tensor's principal value of largest size. A coupling is the size of eQVzz/h, for the isotope's tabulated quadrupole moment Q (Stone, IAEA, INDC(NDS)-0833, 2021). A site's number counts its element's sites in the structure's order.", "Spin–orbit coupling is left out, which can move the gradients at and beside Au. In our tests it moved some heavy elements' by next to nothing, and Bi's in Bi₂Se₃ by over half.", "At V, Cu1 and Cu2, a coarser mesh of k-points may change the gradient by up to a quarter, or by 0.04 × 10²¹ V/m² where it is small.", "The gradients are those of the magnetic state, whose order, uneven filling of the orbitals or slight distortion can give a site a gradient or an asymmetry that the structure's symmetry forbids. Where it makes a site's atoms differ, the largest is given. An NQR line leaves out the hyperfine field of that order, which would split it.", "The remaining notes are on the crystal's structure and ground state.", "r²SCAN can give a metal moments that are too large, or that the real one lacks, and can choose the wrong order."], "structure": {"cell": {"a": 2.895, "c": 17.701}, "sites": [["V", "1a", 0, 0, 0], ["Cu", "2g", 0, 0, 0.207], ["Cu", "2g", 0, 0, 0.4021], ["Au", "1d", 0.5, 0.5, 0.5], ["Au", "2h", 0.5, 0.5, 0.1076], ["Au", "2h", 0.5, 0.5, 0.3039]], "relaxed_in": "r²SCAN", "starting_structure": "a calculated one from the Alexandria database"}, "values": {"sites": {"V": {"Vzz_1e21_V_per_m2": -0.61, "asymmetry": 0.0, "isotope": "51V", "quadrupole_coupling_size_MHz": 0.764, "highest_NQR_line_MHz": 0.164}, "Cu1": {"Vzz_1e21_V_per_m2": 0.29, "asymmetry": 0.0, "isotope": "63Cu", "quadrupole_coupling_size_MHz": 1.56, "highest_NQR_line_MHz": 0.779}, "Cu2": {"Vzz_1e21_V_per_m2": -0.5, "asymmetry": 0.0, "isotope": "63Cu", "quadrupole_coupling_size_MHz": 2.68, "highest_NQR_line_MHz": 1.34}, "Au1": {"Vzz_1e21_V_per_m2": 6.11, "asymmetry": 0.0, "Vzz_axis": "along c", "isotope": "197Au", "quadrupole_coupling_size_MHz": 80.9, "highest_NQR_line_MHz": 40.4}, "Au2": {"Vzz_1e21_V_per_m2": -1.94, "asymmetry": 0.0, "Vzz_axis": "along c", "isotope": "197Au", "quadrupole_coupling_size_MHz": 25.7, "highest_NQR_line_MHz": 12.9}, "Au3": {"Vzz_1e21_V_per_m2": 3.48, "asymmetry": 0.0, "Vzz_axis": "along c", "isotope": "197Au", "quadrupole_coupling_size_MHz": 46.0, "highest_NQR_line_MHz": 23.0}}}, "ground_state": {"method": "r²SCAN", "program": "dft", "energy_above_hull_meV_per_atom": 16, "magnetic_order": "antiferromagnetic"}, "notes_on_the_results": {"notes": ["By Löwdin's projections in the DFT code, Au1's d orbitals hold 9.76 electrons, and dxy + dx²−y² − (dxz + dyz)/2 − dz² is −0.01, with z along the axis of Vzz; Au2's d orbitals hold 9.68 electrons, and dxy + dx²−y² − (dxz + dyz)/2 − dz² is +0.01, with z along the axis of Vzz; Au3's d orbitals hold 9.76 electrons, and dxy + dx²−y² − (dxz + dyz)/2 − dz² is −0.01, with z along the axis of Vzz. These counts move charge from anions to cations, so they compare only between sites with like neighbours, and to about 0.03 electron. A positive imbalance makes Vzz more positive, but uneven p orbitals, which aren't counted, often outweigh it.", "The gradient at Au1, Au2 and Au3 is less sure than the known error says. Those of linear gold(I) were 11 to 38% too small, and those of square-planar gold(III) up to 1.9 mm/s off, most of all where the measured one is near zero."]}, "run_times": {"this_property": ["r²SCAN single point with electric field gradients (20 atoms, 648 k-points, spin-polarised): 3.2 min on 16 vCPUs (Intel Xeon).", "r²SCAN single point with electric field gradients on a coarser k-mesh as a check (20 atoms, 288 k-points, spin-polarised): 2.1 min on 16 vCPUs (Intel Xeon).", "r²SCAN single point (20 atoms, 288 k-points, spin-polarised): 46 s on 16 vCPUs (AMD EPYC).", "Together these used 97 vCPU-minutes."]}}